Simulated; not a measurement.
{"formula": "BP", "space_group": "F-43m", "property": "a dopant's or impurity's charge states, levels and formation energy", "of": {"defect": "Zr on B's site"}, "series": ["Guests on B's site in BP (F-43m)", "Zr on B's site in different crystals"], "results": {"r²SCAN": {"method": {"name": "r²SCAN supercell at one k-point, searched from several starting structures in PBEsol, corrected for its size, and set against HSE06's band edges, with the energies of the states that are stable or nearly so from a larger supercell of 128 atoms at four k-points", "program": "VASP 6.6.1 for the supercells and the alignment of the band edges, and our DFT code for the host's permittivities, gap in HSE06 and competing phases, with our own scripts for the search, the relaxations and the size correction", "known_error": "As it's run here, against 33 measured levels of 4d and 5d metals on a site (21 in Si or Ge), this method was 0.18 eV off on average, or 14% of the gap (35% at worst), and mostly too high, where guessing mid-gap is 26% off. Any that it didn't find in the gap (5) count as at its edge. That passed our mark. As it's run here, 16 levels of single donors were 0.12 eV from measured ones on average, or 39% of their mean depth. It gave no value for 4 more, which may be the harder ones. The tests of the method as it's run here weren't blind: the calculation, and our rules for which values count, were refined after results on those cases had been seen, though nothing was fitted to them. With earlier builds and no larger supercell, a blind test missed our pass mark on 20 donors, whose depths were 0.15 eV from measured ones on average (75% of the mean depth). Formation energies were checked only for 8 interstitial 3d metals in Si, and were 0.43 eV (16%) from measured ones on average, and mostly too low.", "formation_energies": "They are VASP's, all lowered by 0.03 eV, which is our DFT code's difference from it on single points at a charge of +1, each with its own elements. That is because VASP's PAW files here are lighter."}, "values": {"host_band_gap_in_HSE06_eV": 1.96, "stable_charges": [1, 0], "transition_levels": [{"charges": "+1/0", "above_valence_band_eV": 1.72, "below_conduction_band_eV": 0.24}], "formation_energy_with_fermi_level_at_valence_band_top_eV": {"+2": 6.33, "+1": 5.8, "0": 7.52, "-1": 9.69}, "formation_energy_with_fermi_level_in_mid_gap_eV": 6.78, "growth_for_these_energies": {"favours_the_defect": "most", "chemical_potentials_from_elements_at_0_K_eV": {"Zr": -2.99, "B": -0.83}, "in_equilibrium_with": ["solid ZrP from the Materials Project"]}, "unpaired_electrons": {"+1": 0, "0": 1}, "capture_of_a_carrier": {"check_of_the_relaxation_energy": {"method": "r²SCAN in VASP, on its own structures, corrected for each cell's size", "in_the_first_supercell_at_one_k_point_eV": 0.55, "in_128_atoms_with_four_k_points_eV": 0.04, "note": "If the defect's level is nearly degenerate, those four can hide a real Jahn–Teller distortion, and that cell's value may itself be too low."}, "doubt": "In r²SCAN a larger supercell with four k-points makes the relaxation energy 93% lower. If the defect's level is nearly degenerate, those four can hide a real Jahn–Teller distortion, and that cell's value may itself be too low. Neither cell's value is known to be right. This capture's own is the first cell's, so it and the distance, Huang–Rhys factor, barrier and emission that go with it can't be trusted. The zero-phonon line doesn't depend on it.", "charge_before": 0, "captures": "hole", "zero_phonon_line_eV": 1.72, "relaxation_energy_eV": 0.55, "mean_phonon_energy_meV": 25, "huang_rhys_factor": null, "classical_barrier_to_nonradiative_capture_eV": null, "emission_peak_if_radiative_eV": null, "emission_width_at_300_K_eV": null}}, "bader_charges": {"method": "Bader's partition of r²SCAN's density in our DFT code, on VASP's structures and spins, in units of e. They are usually much smaller than formal charges.", "by_the_cell's_charge": {"+1": {"guest": 1.59, "atom_that_it_replaces": 0.68, "nearest_neighbours": [{"element": "B", "count": 3, "mean_charge": 0.44, "in_the_perfect_crystal": 0.68}, {"element": "P", "count": 4, "mean_charge": -0.89, "in_the_perfect_crystal": -0.68}]}, "0": {"guest": 1.55, "atom_that_it_replaces": 0.68, "nearest_neighbours": [{"element": "B", "count": 3, "mean_charge": 0.46, "in_the_perfect_crystal": 0.68}, {"element": "P", "count": 4, "mean_charge": -0.82, "in_the_perfect_crystal": -0.68}]}}}, "second_code": {"method": "Our DFT code repeated the stable states in r²SCAN as single points on VASP's structures and spins, with its own PAW files and its own energies of the elements. It then searched each for a lower electronic state, with the spin free and the atoms held. The structures, the band edges, any change in a larger supercell and any hydrogen-like estimate are taken from the first calculation, so those aren't checked.", "levels_above_valence_band": {"(+1/0)": {"VASP_eV": 1.72, "dft_eV": 1.71, "difference_as_percent_of_the_gap": -0.7}}, "formation_energy_from_the_elements_in_mid_gap": {"VASP_eV": 4.65, "dft_eV": 4.62, "difference_as_percent": -0.6}, "search_by_charge": {"+1": "It found no state more than 0.05 eV lower.", "0": "It found no state more than 0.05 eV lower."}}, "g0w0": {"method": "Our DFT code ran G₀W₀ from r²SCAN, without spin–orbit coupling, on the host's own cell, with a k-mesh of 5×5×5, and on the defect's closed shells, with the supercell's 54 sites and one k-point. A closed shell's quasiparticle gives the level with the atoms held, and our own code corrects that for the cell's size, taking its charge as a point. VASP's energy of the relaxation that follows is added where an electron leaves, and subtracted where one arrives. A level that takes several electrons at once is the mean of its steps. These levels weren't converged in the cell's size or checked against measurements, and a d or f level can depend strongly on the functional from which G₀W₀ starts.", "host's_gap_eV": 2.15, "levels": {"(+1/0)": {"r²SCAN's_level_as_percent_of_HSE06's_gap": 88, "G₀W₀'s_level_above_its_valence_band_eV": 1.78, "as_percent_of_its_gap": 83, "steps": [{"from_charge": 1, "to_charge": 0, "G₀W₀'s_level_with_the_atoms_held_eV": 2.12, "r²SCAN's_relaxation_energy_eV": 0.03, "change_in_a_larger_supercell_eV": -0.3}]}}}}, "HSE06": {"method": {"name": "HSE06 supercell at one k-point, with the atoms relaxed from where r²SCAN left them after a search in PBEsol, and corrected for its size, with r²SCAN's changes of energy in a larger supercell of 128 atoms at four k-points", "program": "Our DFT code, after the semilocal runs in VASP 6.6.1, with our own scripts for the search, the relaxations and the size correction", "known_error": "As it's run here, against 33 measured levels of 4d and 5d metals on a site (21 in Si or Ge), this method was 0.12 eV off on average, or 10% of the gap (32% at worst), and mostly too high, where guessing mid-gap is 26% off. Any that it didn't find in the gap (6) count as at its edge. That passed our mark. As it's run here, 19 levels of single donors were 0.10 eV from measured ones on average, or 32% of their mean depth. It gave no value for 1 more, which may be the harder ones. The tests of the method as it's run here weren't blind: the calculation, and our rules for which values count, were refined after results on those cases had been seen, though nothing was fitted to them. With an earlier build of VASP, no larger supercell and the atoms held, a blind test missed our pass mark on 20 donors, whose depths were 0.13 eV from measured ones on average (59% of the mean depth)."}, "values": {"host_band_gap_eV": 1.96, "stable_charges": [1, 0], "transition_levels": [{"charges": "+1/0", "above_valence_band_eV": 1.65, "below_conduction_band_eV": 0.31}], "capture_of_a_carrier": {"check_of_the_relaxation_energy": {"method": "r²SCAN in VASP, on its own structures, corrected for each cell's size", "in_the_first_supercell_at_one_k_point_eV": 0.55, "in_128_atoms_with_four_k_points_eV": 0.04, "note": "If the defect's level is nearly degenerate, those four can hide a real Jahn–Teller distortion, and that cell's value may itself be too low."}, "doubt": "In r²SCAN a larger supercell with four k-points makes the relaxation energy 93% lower. If the defect's level is nearly degenerate, those four can hide a real Jahn–Teller distortion, and that cell's value may itself be too low. Neither cell's value is known to be right. This capture's own is the first cell's, so it and the distance, Huang–Rhys factor, barrier and emission that go with it can't be trusted. The zero-phonon line doesn't depend on it.", "charge_before": 0, "captures": "hole", "zero_phonon_line_eV": 1.65, "relaxation_energy_eV": 0.58, "mean_phonon_energy_meV": 23, "huang_rhys_factor": null, "classical_barrier_to_nonradiative_capture_eV": null, "emission_peak_if_radiative_eV": null, "emission_width_at_300_K_eV": null}}}, "DD-RSH-CAM": {"method": {"name": "DD-RSH-CAM supercell at one k-point, with the atoms relaxed from where r²SCAN left them after a search in PBEsol, and corrected for its size, with r²SCAN's changes of energy in a larger supercell of 128 atoms at four k-points", "program": "Our DFT code, after the semilocal runs in VASP 6.6.1, with our own scripts for the search, the relaxations and the size correction", "known_error": "As it's run here, against 31 measured levels of 4d and 5d metals on a site (21 in Si or Ge), this method was 0.17 eV off on average, or 13% of the gap (32% at worst), and mostly too high, where guessing mid-gap is 25% off. Any that it didn't find in the gap (6) count as at its edge. That passed our mark. It gave no value for 2 more. As it's run here, 20 levels of single donors were 0.15 eV from measured ones on average, or 50% of their mean depth, and mostly too deep. The tests of the method as it's run here weren't blind: the calculation, and our rules for which values count, were refined after results on those cases had been seen, though nothing was fitted to them. With an earlier build of VASP, no larger supercell and the atoms held, a blind test missed our pass mark on 17 donors, whose depths were 0.19 eV from measured ones on average (79% of the mean depth)."}, "values": {"host_band_gap_eV": 1.95, "stable_charges": [1, 0], "transition_levels": [{"charges": "+1/0", "above_valence_band_eV": 1.62, "below_conduction_band_eV": 0.33}], "capture_of_a_carrier": {"check_of_the_relaxation_energy": {"method": "r²SCAN in VASP, on its own structures, corrected for each cell's size", "in_the_first_supercell_at_one_k_point_eV": 0.55, "in_128_atoms_with_four_k_points_eV": 0.04, "note": "If the defect's level is nearly degenerate, those four can hide a real Jahn–Teller distortion, and that cell's value may itself be too low."}, "doubt": "In r²SCAN a larger supercell with four k-points makes the relaxation energy 93% lower. If the defect's level is nearly degenerate, those four can hide a real Jahn–Teller distortion, and that cell's value may itself be too low. Neither cell's value is known to be right. This capture's own is the first cell's, so it and the distance, Huang–Rhys factor, barrier and emission that go with it can't be trusted. The zero-phonon line doesn't depend on it.", "charge_before": 0, "captures": "hole", "zero_phonon_line_eV": 1.62, "relaxation_energy_eV": 0.55, "mean_phonon_energy_meV": 24, "huang_rhys_factor": null, "classical_barrier_to_nonradiative_capture_eV": null, "emission_peak_if_radiative_eV": null, "emission_width_at_300_K_eV": null}}}}, "agreement": "The functionals r²SCAN, HSE06 and DD-RSH-CAM agree that this defect can turn positive (a donor level), and that it is stable at a charge of +1 and 0. A level counts here however deep it is, and needn't dope the crystal. The one level that can be compared is (+1/0): r²SCAN, HSE06 and DD-RSH-CAM put it 88%, 84% and 83% of the way up their gaps, and differ by 5% of the gap. These results aren't independent: the hybrids start from r²SCAN's structures and spins, or from each other's, and try no other charge, and r²SCAN takes HSE06's band edges.", "formation_energy_from_the_elements_in_mid_gap": {"about": "The guest comes from its element at 0 K, and any atom that it replaces returns to its own, so no compound limits their chemical potentials. The Fermi level is in the middle of HSE06's gap, and each method has its own lowest charge there. The elements have r²SCAN's structures and magnetic orders in each method, but for weak moments and moves worth under 0.05 eV, and any change that r²SCAN found in a larger supercell is added in each. Unless it's noted otherwise, the r²SCAN and rev-vdW-DF2 values are VASP's, shifted by our DFT code's difference from it on single points in r²SCAN. The HSE06 value comes from the same code and supercells as its levels, with no dispersion forces. The rev-vdW-DF2 value comes from single points in VASP on r²SCAN's structures and spins, at each charge within 0.5 eV of the lowest in r²SCAN. HSE06's and rev-vdW-DF2's formation energies haven't been checked against measurements. HSE06's value rests on elemental Zr, and a hybrid is poorly suited to a metal with partly filled d bands.", "r²SCAN": {"program": "VASP, shifted towards our DFT code", "charge": 1, "energy_eV": 4.62}, "HSE06": {"program": "our DFT code", "charge": 1, "energy_eV": 4.64, "by_charge_with_fermi_level_at_valence_band_top_eV": {"+1": 3.66, "0": 5.31}}, "rev-vdW-DF2": {"program": "VASP, shifted towards our DFT code", "charge": 1, "energy_eV": 4.63}, "agreement": {"on_the_sign": "they agree", "spread_eV": 0.02, "spread_as_percent_of_the_mean_size": 0}}, "explaining_quantities": {"about": "These are for the first supercell, and the charges that came out stable, except those whose energy is only an estimate. Each functional relaxes from the last one's structure, and stops once it's predicted to gain under 8 meV more (16 in r²SCAN, after its first step), so distances may be a few hundredths of an Å off its own minimum, or still the last one's. One k-point can split bonds that should be equal, by as much as 6% for a soft centre in a narrow gap, and so a splitting of that size doesn't show a real distortion. A guest's move off its site may be false too. Orbitals are Kohn–Sham ones at the supercell's one k-point, which misses the band edges, and count from that functional's own valence-band top with no correction for the cell's charge, so they aren't transition levels. The nearest atoms needn't all be bonded.", "host_band_edges_on_r²SCAN's_structure_with_the_mean_potentials_aligned": {"r²SCAN": {"valence_band_top_eV": 0.0, "conduction_band_bottom_eV": 1.44}, "HSE06": {"valence_band_top_eV": -0.38, "conduction_band_bottom_eV": 1.58}}, "host_static_permittivity_in_r²SCAN_principal_values": [8.8, 8.8, 8.8], "r²SCAN": {"moments_and_shares": "within VASP's atomic spheres", "nearest_atoms_of_the_replaced_atom_Å": {"P": [1.96, 1.96, 1.97, 1.97]}, "by_charge": {"+1": {"nearest_atoms_Å": {"P": [2.28, 2.29, 2.31, 2.71], "B": [2.6, 2.6, 2.65]}, "guest_off_its_site_Å": 0.88, "largest_move_of_a_host_atom_Å": 0.46, "the_cell's_moment_μB": 0, "highest_filled_orbital": {"eV": -0.13, "percent_on_the_guest": 20}, "lowest_empty_orbital": {"eV": 1.88, "percent_on_the_guest": 22}}, "0": {"nearest_atoms_Å": {"P": [2.33, 2.35, 2.36, 2.66], "B": [2.51, 2.81, 2.83]}, "guest_off_its_site_Å": 0.86, "largest_move_of_a_host_atom_Å": 0.93, "the_cell's_moment_μB": 1, "moment_on_the_guest_μB": 0.28, "highest_filled_orbital": {"eV": 1.3, "percent_on_the_guest": 42}, "lowest_empty_orbital": {"eV": 1.77, "percent_on_the_guest": 38}}}}, "HSE06": {"moments_and_shares": "Hirshfeld's and Voronoi's, in our DFT code", "nearest_atoms_of_the_replaced_atom_Å": {"P": [1.96, 1.96, 1.97, 1.97]}, "by_charge": {"+1": {"nearest_atoms_Å": {"P": [2.3, 2.31, 2.32, 2.72], "B": [2.58, 2.59, 2.64]}, "guest_off_its_site_Å": 0.9, "largest_move_of_a_host_atom_Å": 0.47, "the_cell's_moment_μB": 0, "highest_filled_orbital": {"eV": -0.14, "percent_on_the_guest": 13}, "lowest_empty_orbital": {"eV": 2.41, "percent_on_the_guest": 10}}, "0": {"nearest_atoms_Å": {"P": [2.34, 2.36, 2.37, 2.66], "B": [2.5, 2.81, 2.84]}, "guest_off_its_site_Å": 0.87, "largest_move_of_a_host_atom_Å": 0.96, "the_cell's_moment_μB": 1, "moment_on_the_guest_μB": 0.36, "highest_filled_orbital": {"eV": 1.35, "percent_on_the_guest": 25}, "lowest_empty_orbital": {"eV": 2.31, "percent_on_the_guest": 21}}}}, "DD-RSH-CAM": {"moments_and_shares": "Hirshfeld's and Voronoi's, in our DFT code", "nearest_atoms_of_the_replaced_atom_Å": {"P": [1.96, 1.96, 1.97, 1.97]}, "by_charge": {"+1": {"nearest_atoms_Å": {"P": [2.3, 2.31, 2.32, 2.71], "B": [2.58, 2.59, 2.64]}, "guest_off_its_site_Å": 0.9, "largest_move_of_a_host_atom_Å": 0.47, "the_cell's_moment_μB": 0, "highest_filled_orbital": {"eV": -0.14, "percent_on_the_guest": 13}, "lowest_empty_orbital": {"eV": 2.42, "percent_on_the_guest": 8}}, "0": {"nearest_atoms_Å": {"P": [2.34, 2.36, 2.37, 2.66], "B": [2.49, 2.8, 2.83]}, "guest_off_its_site_Å": 0.88, "largest_move_of_a_host_atom_Å": 0.96, "the_cell's_moment_μB": 1, "moment_on_the_guest_μB": 0.34, "highest_filled_orbital": {"eV": 1.3, "percent_on_the_guest": 24}, "lowest_empty_orbital": {"eV": 2.32, "percent_on_the_guest": 20}}}}}, "structure": {"host": {"relaxed_in": "r²SCAN", "relaxed_by": "our DFT code", "cell": {"a": 4.536}, "sites": [["B", "4a", 0, 0, 0], ["P", "4c", 0.25, 0.25, 0.25]], "starting_structure": "a measured one from the Crystallography Open Database"}, "defect_in_r²SCAN": {"supercell_vectors_Å": [[-6.804, 0.0, 6.804], [0.0, 6.804, 6.804], [-6.804, 6.804, 0.0]], "the_16_nearest_atoms_from_the_guest_by_charge_Å": {"+1": [["P", 1.96, 0.86, 0.8], ["P", -0.87, -1.97, 0.79], ["P", -0.83, 0.82, -1.99], ["B", 0.52, 1.83, 1.77], ["B", -1.84, -0.52, 1.77], ["B", -1.83, 1.82, -0.6], ["P", 1.53, -1.54, -1.62], ["P", -0.63, 0.62, 2.87], ["P", -0.64, 2.92, 0.56], ["P", -2.93, 0.63, 0.56], ["B", 2.81, -0.53, 1.78], ["B", 0.52, -2.83, 1.78], ["B", 2.8, 1.83, -0.59], ["B", -1.84, -2.82, -0.59], ["B", 0.5, 1.82, -2.87], ["B", -1.83, -0.52, -2.87]], "0": [["P", -1.06, -1.8, 1.03], ["P", 1.95, 1.16, 0.61], ["P", -0.62, 1.15, -1.97], ["B", -1.78, -0.08, 1.77], ["P", 1.65, -1.2, -1.71], ["B", 0.6, 2.18, 1.66], ["B", -1.68, 2.18, -0.65], ["B", 0.67, -2.37, 1.71], ["B", -1.74, -2.37, -0.7], ["P", -0.54, 1.03, 2.8], ["P", -2.82, 1.03, 0.51], ["P", -0.53, 3.3, 0.49], ["B", 2.93, -0.08, 1.69], ["B", -1.7, -0.07, -2.95], ["P", 1.75, -1.19, 2.78], ["P", -2.82, -1.19, -1.79]]}}}, "notes": {"on all the methods": ["Charges from +2 to −1 were calculated, in a supercell of 54 atoms whose images lie 9.6 Å apart. There, at one mean-value k-point, away from Γ, VASP relaxed 59 defect structures with PBEsol, and then, with r²SCAN, the best at each charge that the defect held. A relaxation stops, often at its first step in the second functional, once it is predicted to gain under 4 meV more in the first or 8 meV in the second (16 after its first step), and that gain is counted. One that runs out of steps may have up to 50 meV left. The size correction (after Kumagai and Oba) uses a static permittivity of 8.8. Of the structures in PBEsol, 36 began from random distortions, at charges of +1, 0 and −1. Where PBEsol left other forms near the best there, the lowest few were relaxed in r²SCAN too. Last, four in PBEsol began from the best structure of a nearby charge. That stage, with its finds carried to nearby charges, lowered the first supercell's own state by 0.06 eV at 0. Since the first supercell's size can decide between close structures, one more of them, at a charge of 0, was relaxed in r²SCAN in a larger one too. No clearly lower state came of that.", "Only the nearest neighbours are listed, so longer bonds may be left out.", "Every value leaves out spin–orbit coupling, which in r²SCAN hardly changes the host's gap.", "The host was relaxed with its symmetry kept. On a coarser k-mesh that both codes took, VASP's gap with the supercell's PAW files differs from our DFT code's in HSE06 by −0.009 eV (−0.5%), and in DD-RSH-CAM by +0.012 eV (+0.6%).", "DD-RSH-CAM's share of exact exchange comes from the electronic permittivity in r²SCAN, and wasn't made self-consistent. Fitted to the screening in the random-phase approximation on r²SCAN's bands, its inverse range is 1.42 Å⁻¹.", "The search can still miss a lower structure. In 91 settled defects of a random sample, twelve further random starting structures at each charge that they held lowered the least energy at some Fermi level by over 0.1 eV in 11, in r²SCAN's first supercell. The median of those falls was 0.4 eV (17% of the gap), and the largest 1.9 eV. Counting unstable charges too, 27 of 424 states fell by over 0.1 eV. This record's values include no such further random structures.", "At a charge of 0, the stage with random starts replaced the search's earlier state, for a gain of under 0.5 eV. That earlier state may not have gone on to any larger supercell or hybrid, where it could be the lower. ", "To scale any error here, 0.1 eV is 5.1% of this crystal's gap in HSE06. The tests and other runs of ours that the methods' notes cite mostly used earlier builds of the programs."], "on r²SCAN": ["Aligned by the mean electrostatic potential, HSE06's valence-band top lies 0.38 eV below r²SCAN's, and its conduction-band bottom 0.14 eV above r²SCAN's, whose gap is 1.44 eV with the supercell's settings. Unless it is said below, a deep level stays put while those edges move, so its depth changes by that edge's shift.", "With r²SCAN, VASP also relaxed the states that are stable or nearly so in a larger supercell, of 128 atoms whose images lie 12.8 Å apart, and corrected them likewise. That changed their energies by +0.12 eV at +1, −0.18 eV at 0 and −0.01 eV at −1. In that cell they and the perfect crystal were last relaxed with four k-points in place of one, which by itself changed their energies by up to 0.34 eV. The results include those changes, while the structures and the relaxation that follows a capture are the first cell's. Any other charge takes the change of the nearest one that was repeated. Counting from the valence-band top, the first cell alone gave (+1/0) shallow, about 0.055 eV from the conduction-band bottom by a hydrogen-like model. A still larger cell might move (+1/0) and the formation energy by up to as much again, either way.", "No negative state was found to be stable in the gap (though the crossing (0/−1) lies only 0.21 eV inside the conduction band).", "At a charge of +1, it has 4 P at 2.28 to 2.71 Å and 3 B at 2.60 to 2.65 Å, where B had 4 P at 1.96 Å, and lies 0.9 Å off the site. At a charge of 0, with one unpaired electron and 50% of the atoms' spin on one Zr, it has 4 P at 2.33 to 2.66 Å and 3 B at 2.51 to 2.83 Å, where B had 4 P at 1.96 Å, and lies 0.9 Å off the site, and one P atom has moved 0.9 Å away from the defect's site, and two P have formed a bond of 2.50 Å.", "At a charge of 0 the defect can capture a hole from the valence-band top, which frees 1.72 eV. The atoms then move, by 4.9 amu^½ Å in mass-weighted distance, and give 0.55 eV to phonons. By the forces that set off that motion, the phonons' mean energy is 25 meV. Any error in HSE06's gap passes into these energies. This isn't the light of a transition within Zr's own d or f shells, which wasn't calculated. In our tests of an earlier version of this method in GaN, emission peaks were 0.15 to 0.9 eV too low, or 4 to 26% of its gap. In r²SCAN a larger supercell with four k-points makes the relaxation energy 93% lower. If the defect's level is nearly degenerate, those four can hide a real Jahn–Teller distortion, and that cell's value may itself be too low. Neither cell's value is known to be right. This capture's own is the first cell's, so it and the distance, Huang–Rhys factor, barrier and emission that go with it can't be trusted. The zero-phonon line doesn't depend on it.", "Where Zr has a partly filled d or f shell, its levels are less sure, since r²SCAN misplaces such a shell.", "The supercell's shape and volume were held, and the strain around this Zr reaches its images, so the formation energies may be too high or too low.", "At a charge of +2, where it isn't stable, the last carriers may be the band's own, which only so small a cell holds near the defect.", "The chemical potentials rest on energies at 0 K in r²SCAN, by our DFT code, of the elements, the host and any competing phases, each relaxed within its symmetry and searched for lower magnetic states in small cells. Those phases were picked from lists of known and predicted crystals by earlier calculations and learned potentials' estimates, so one may have been missed. Unmeasured cells that seem to be only the host with a little of the guest weren't counted.", "The formation energy depends only on the difference between the two chemical potentials, and other pairs may give the same."], "on HSE06": ["Our DFT code then relaxed the perfect cell and five of the defect's structures in HSE06, on the same lattice. The perfect cell's atoms hardly moved. The valence-band top is the perfect cell's highest level, moved by HSE06's step from its k-point to the true top, and the gap of 2.0 eV is HSE06's by our DFT code.", "At each structure's end our DFT code searched for a lower electronic state, with the net spin free. The atoms were held in that search, so it can miss a state that is lower only once they have moved. For the states that count it found none more than 0.03 eV lower.", "With r²SCAN, VASP also relaxed the states that are stable or nearly so in a larger supercell, of 128 atoms whose images lie 12.8 Å apart, and corrected them likewise. That changed their energies by +0.12 eV at +1, −0.18 eV at 0 and −0.01 eV at −1. In that cell they and the perfect crystal were last relaxed with four k-points in place of one, which by itself changed their energies by up to 0.34 eV. HSE06 wasn't run in that cell, and its energies at those charges are given the same changes. A still larger cell might move a level by up to as much again, either way. Any other charge takes the change of the nearest one that was repeated.", "As the Fermi level rises through the gap, the defect's charge goes from +1 to 0. (+1/0) lies 1.65 eV above the valence-band top and 0.31 eV below the conduction-band bottom. No negative state was found to be stable in the gap (though the crossing (0/−1) lies only 0.15 eV inside the conduction band).", "Counting from the valence-band top, the study from r²SCAN's energies, in the same gap, has (+1/0) at 1.72 eV.", "At a charge of +1, it has 4 P at 2.30 to 2.72 Å and 3 B at 2.58 to 2.64 Å, where B had 4 P at 1.96 Å, and lies 0.9 Å off the site. At a charge of 0, with one unpaired electron and 36% of the atoms' spin on one Zr, it has 4 P at 2.34 to 2.66 Å and 3 B at 2.50 to 2.84 Å, where B had 4 P at 1.96 Å, and lies 0.9 Å off the site, and one P atom has moved 1.0 Å away from the defect's site, and two P have formed a bond of 2.49 Å.", "The defect's own relaxation in HSE06 gained 0.01 eV at +2, 0.02 eV at +1, 0.01 eV at 0 and 0.01 eV at −1.", "At a charge of 0 the defect can capture a hole from the valence-band top, which frees 1.65 eV. The atoms then move, by 5.1 amu^½ Å in mass-weighted distance, and give 0.58 eV to phonons. By the forces that set off that motion, the phonons' mean energy is 23 meV. Any error in HSE06's gap passes into these energies. This isn't the light of a transition within Zr's own d or f shells, which wasn't calculated. This hybrid's light, as it's calculated here, wasn't checked against measurement. In r²SCAN a larger supercell with four k-points makes the relaxation energy 93% lower. If the defect's level is nearly degenerate, those four can hide a real Jahn–Teller distortion, and that cell's value may itself be too low. Neither cell's value is known to be right. This capture's own is the first cell's, so it and the distance, Huang–Rhys factor, barrier and emission that go with it can't be trusted. The zero-phonon line doesn't depend on it.", "Where Zr has a partly filled d or f shell, its levels are less sure, since its starting structures and spins come from semilocal functionals, and a hybrid too can misplace such a shell."], "on DD-RSH-CAM": ["Our DFT code then relaxed the perfect cell and five of the defect's structures in DD-RSH-CAM, on the same lattice. The perfect cell's atoms hardly moved. The valence-band top is the perfect cell's highest level, moved by DD-RSH-CAM's step from its k-point to the true top, and the gap of 2.0 eV is DD-RSH-CAM's by our DFT code. DD-RSH-CAM's share of exact exchange falls from 100% at short range to 11% at long range, which is the inverse of the crystal's electronic permittivity, and is half way between at 0.3 Å.", "At each structure's end our DFT code searched for a lower electronic state, with the net spin free. The atoms were held in that search, so it can miss a state that is lower only once they have moved. For the states that count it found none more than 0.03 eV lower.", "With r²SCAN, VASP also relaxed the states that are stable or nearly so in a larger supercell, of 128 atoms whose images lie 12.8 Å apart, and corrected them likewise. That changed their energies by +0.12 eV at +1, −0.18 eV at 0 and −0.01 eV at −1. In that cell they and the perfect crystal were last relaxed with four k-points in place of one, which by itself changed their energies by up to 0.34 eV. DD-RSH-CAM wasn't run in that cell, and its energies at those charges are given the same changes. A still larger cell might move a level by up to as much again, either way. Any other charge takes the change of the nearest one that was repeated.", "As the Fermi level rises through the gap, the defect's charge goes from +1 to 0. (+1/0) lies 1.62 eV above the valence-band top and 0.33 eV below the conduction-band bottom. No negative state was found to be stable in the gap (though the crossing (0/−1) lies only 0.12 eV inside the conduction band).", "Counting from the valence-band top, the study from r²SCAN's energies, in HSE06's gap of 2.0 eV, has (+1/0) at 1.72 eV. That puts (+1/0) 0.24 eV below HSE06's conduction-band bottom.", "At a charge of +1, it has 4 P at 2.30 to 2.71 Å and 3 B at 2.58 to 2.64 Å, where B had 4 P at 1.96 Å, and lies 0.9 Å off the site. At a charge of 0, with one unpaired electron and 34% of the atoms' spin on one Zr, it has 4 P at 2.34 to 2.66 Å and 3 B at 2.49 to 2.83 Å, where B had 4 P at 1.96 Å, and lies 0.9 Å off the site, and one P atom has moved 1.0 Å away from the defect's site, and two P have formed a bond of 2.49 Å.", "The defect's own relaxation in DD-RSH-CAM gained 0.01 eV at +2, 0.02 eV at +1, 0.01 eV at 0 and 0.01 eV at −1.", "At a charge of 0 the defect can capture a hole from the valence-band top, which frees 1.62 eV. The atoms then move, by 5.1 amu^½ Å in mass-weighted distance, and give 0.55 eV to phonons. By the forces that set off that motion, the phonons' mean energy is 24 meV. Any error in DD-RSH-CAM's gap passes into these energies. This isn't the light of a transition within Zr's own d or f shells, which wasn't calculated. This hybrid's light, as it's calculated here, wasn't checked against measurement. In r²SCAN a larger supercell with four k-points makes the relaxation energy 93% lower. If the defect's level is nearly degenerate, those four can hide a real Jahn–Teller distortion, and that cell's value may itself be too low. Neither cell's value is known to be right. This capture's own is the first cell's, so it and the distance, Huang–Rhys factor, barrier and emission that go with it can't be trusted. The zero-phonon line doesn't depend on it.", "Where Zr has a partly filled d or f shell, its levels are less sure, since its starting structures and spins come from semilocal functionals, and a hybrid too can misplace such a shell."]}, "run_times": ["HSE06 single point, with a search for lower states, in our DFT code, 2 runs (54 atoms): 26 to 39 s each on 8 vCPUs (AMD EPYC).", "HSE06 relaxation, with a search for lower states, in our DFT code, 6 runs (54 atoms): 28 to 490 s each on 8 vCPUs (AMD EPYC, Intel Xeon).", "HSE06 band edges of the host in our DFT code (2 atoms): 4 s on 16 vCPUs (AMD EPYC).", "DD-RSH-CAM single point, with a search for lower states, in our DFT code, 2 runs (54 atoms): 41 to 96 s each on 8 vCPUs (AMD EPYC, Intel Xeon).", "DD-RSH-CAM relaxation, with a search for lower states, in our DFT code, 6 runs (54 atoms): 19 to 376 s each on 8 vCPUs (AMD EPYC, Intel Xeon).", "DD-RSH-CAM band edges of the host in our DFT code (2 atoms): 5 s on 16 vCPUs (AMD EPYC).", "HSE06 single point of a reference in our DFT code, 2 runs (2 to 12 atoms): 18 s each on 8 vCPUs (AMD EPYC).", "r²SCAN single point, with a search for lower states, in our DFT code, 3 runs (54 atoms): 16 to 28 s each on 8 vCPUs (AMD EPYC).", "r²SCAN single point of a reference in our DFT code, 2 runs (2 to 12 atoms): 3 to 10 s each on 8 vCPUs (AMD EPYC).", "G₀W₀ of the host in our DFT code (2 atoms): 12 s on 16 vCPUs (Intel Xeon).", "G₀W₀ of a doped supercell in our DFT code (54 atoms): 14 s on 16 vCPUs (AMD EPYC)."]}